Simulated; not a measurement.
{"molecule": "OsI4", "what": "The cross section and rate for the ionisation of osmium tetraiodide by electrons, with its polarisability, in the gas", "formula": "I4Os", "about": "Each species is calculated as one molecule in vacuum, in its lowest form found. Molecules are chosen to fill series, and some have never been made.", "series": ["The ions of MI4, in the gas", "The ions of OsX4, in the gas", "The ions of OsIₙ, in the gas"], "method": {"structure": "The lowest form found of the neutral, a singlet, from starts that the learned potential OrbMol-v2 proposed. It was relaxed in ωB97X-D3(BJ), in PySCF.", "cross_section": "The binary-encounter-Bethe (BEB) model of Kim and Rudd (Phys. Rev. A 50, 3954), a formula with no fitted constant, on the binding and kinetic energies of Hartree–Fock orbitals from PySCF 2.15.1. Those are in def2-TZVP. The level with the largest share (83%) of the orbital that ωB97X-D3(BJ)'s ion lacks is moved to ωB97M-V's vertical ionisation energy, as is any that lies above that, and the others keep Hartree–Fock's energies, which are often too deep. The rates depend strongly on those levels, so they're rougher than the peak. It's the total over all the ions that a collision gives, but leaves out excitation followed by autoionisation. Orbitals of like energies are listed together. Atoms beyond Ne have that basis uncontracted, and SBKJC core potentials, after Huo and Kim (Chem. Phys. Lett. 319, 576). Ionisation from those cores is left out.", "on_G₀W₀'s_levels": "The same sum, on ωB97X-D3(BJ)'s orbitals in that basis, with their binding energies from PySCF's G₀W₀ (density-fitted, by analytic continuation), and with no level moved. Each estimates a band of the photoelectron spectrum, without spin–orbit coupling, though beyond about 20 eV a real band often breaks up into satellites. Levels that DFT puts deeper than 40 eV only keep DFT's energies, and are marked so. A level's make-up is Löwdin's, in the free atoms' orbitals.", "dipole_and_polarisability": "ωB97M-V without its VV10 term, in PySCF, with all electrons in x2c-TZVPPall and diffuse functions. The polarisability is the electronic part alone, from the dipole in small static fields."}, "checks_against_measurements": ["On 1 measured peak cross section of a transition metal's compound, BEB on Hartree–Fock's levels is off by 0.30 Å² (2.0%), but that is too few to judge. BEB on G₀W₀'s levels is off by 9.7%.", "The rates, and the cross sections away from the peak, aren't checked.", "On 23 measured first photoelectron bands of transition metals' compounds (mostly closed shells), G₀W₀ is off by a mean of 0.25 eV (2.6%) and at most 0.7 eV, which passes the limit of 5% that was set beforehand. Their deeper levels aren't checked.", "On 16 measured polarisabilities (of hydrides, halides, three metallocenes and OsO4), ωB97M-V is off by a mean of 0.31 Å³ (3.6%), which passes the limit of 6% that was set beforehand, as do its trends. It had no case like this one, so this counts as unchecked."], "vertical_ionisation_energy_eV": {"ωB97M-V": 8.24, "PBE0-D3(BJ)": 7.89, "r²SCAN-D4": 7.69, "B2GP-PLYP-D3(BJ)": 7.67, "CCSD(T)": 7.92}, "Hartree–Fock_orbitals_[binding_eV,kinetic_eV,electrons]": [[9.5, 27.1, 4, "moved to the ionisation energy"], [10.2, 14.1, 6], [11.7, 12.7, 6], [13.1, 25.7, 6], [13.8, 15.2, 2], [14.9, 41.3, 4], [24.7, 11.9, 6], [25.4, 10.2, 2], [65.0, 56.5, 6], [110.0, 42.6, 2]], "BEB_cross_section_Å²": {"10 eV": 0.838, "12 eV": 2.89, "15 eV": 7.33, "20 eV": 13.8, "30 eV": 20.9, "50 eV": 25.1, "70 eV": 24.9, "100 eV": 23.0, "200 eV": 17.0, "500 eV": 9.48, "1000 eV": 5.62}, "its_peak": {"eV": 57, "Å²": 25.3}, "BEB_rate_coefficient_for_Maxwellian_electrons_m³_per_s": {"kT = 2 eV": {"value": 1.5e-15, "with_the_methods'_highest_and_lowest_ionisation_energies": [1.5e-15, 1.9e-15]}, "kT = 3 eV": {"value": 9.9e-15, "with_the_methods'_highest_and_lowest_ionisation_energies": [9.9e-15, 1.1e-14]}, "kT = 5 eV": {"value": 5.3e-14, "with_the_methods'_highest_and_lowest_ionisation_energies": [5.3e-14, 5.7e-14]}, "kT = 10 eV": {"value": 2.2e-13, "with_the_methods'_highest_and_lowest_ionisation_energies": [2.2e-13, 2.4e-13]}}, "on_G₀W₀'s_levels": {"G₀W₀_levels_[binding_eV,kinetic_eV,electrons,make-up]": [[8.0, 33.8, 4, "64% I 5p, 36% Os 5d"], [9.6, 14.3, 6, "100% I 5p"], [10.8, 13.0, 6, "97% I 5p"], [11.9, 32.3, 4, "63% Os 5d, 36% I 5p"], [12.0, 27.7, 6, "55% I 5p, 41% Os 5d"], [12.8, 15.2, 2, "71% I 5p"], [21.2, 12.1, 6, "94% I 5s"], [21.7, 10.3, 2, "81% I 5s"], [57.7, 56.7, 6, "99% Os 5p", "DFT's"], [98.3, 43.5, 2, "98% Os 5s", "DFT's"]], "BEB_cross_section_Å²": {"10 eV": 1.14, "12 eV": 3.95, "15 eV": 9.72, "20 eV": 16.9, "30 eV": 24.9, "50 eV": 29.0, "70 eV": 28.5, "100 eV": 26.2, "200 eV": 19.2, "500 eV": 10.6, "1000 eV": 6.27}, "its_peak": {"eV": 54, "Å²": 29.1}, "BEB_rate_coefficient_for_Maxwellian_electrons_m³_per_s": {"kT = 2 eV": 2e-15, "kT = 3 eV": 1.3e-14, "kT = 5 eV": 6.6e-14, "kT = 10 eV": 2.7e-13}, "agreement": "Its first level, at 8.03 eV, is 2% below ωB97M-V's vertical ionisation energy without its spin–orbit shift. Its peak is 15% above that on Hartree–Fock's levels, and its rate at kT = 3 eV is 30% above theirs."}, "in_ωB97M-V": {"dipole_moment_D": 0.0, "mean_polarisability_Å³": 29.8}, "atoms_in_ωB97X-D3(BJ)_Å": "Os 0.000 0.000 0.000; I -0.538 1.887 -1.524; I -1.161 0.331 2.171; I 2.454 -0.085 0.377; I -0.756 -2.133 -1.025", "run_times": ["ωB97X-D3(BJ) relaxations of a neutral species, with its vibrations, and its single points in four functionals and with spin–orbit coupling, and its ions at that structure, its Hartree–Fock orbitals and its dipole in small fields, in PySCF (5 atoms): 3,894 s on 16 vCPUs (AMD EPYC).", "a repeat of a neutral's Hartree–Fock orbitals, in PySCF (5 atoms): 18 s on 16 vCPUs (AMD EPYC).", "ωB97X-D3(BJ) single points of a neutral and its cation, with the neutral's Hartree–Fock orbitals and G0W0 levels, in PySCF (5 atoms): 119 s on 16 vCPUs (Intel Xeon)."]}